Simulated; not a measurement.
{"subject": "Segregation of Sb in place of Si to the coincidence interface of tetragonal MoSi2(110) with Si-terminated 3C-SiC(111)", "series": ["Guests in place of Si at the coincidence interface of tetragonal MoSi2(110) with Si-terminated 3C-SiC(111), in which the guest changes", "Sb in place of Si at the interfaces of MoSi2 (C11b), in which the other material or the faces that meet changes"], "method": "Plane-wave PAW r²SCAN, at a cutoff of 450 eV, with no spin–orbit coupling, zero-point energy or entropy. The periodic cell has 144 sites and one guest for every 0.71 nm² of the interface, 9.0 Å from its images. Its size is fixed, and its second interface, whose atoms are held, is 13.5 Å away across the MoSi2. The learned potential PET-MAD proposed forms at the interface from 73 starts. r²SCAN relaxed 7 of those forms, mostly the likeliest to be lowest. The perfect crystal, in a cell of 81 sites, was searched likewise. Throughout, the perfect crystal included, the guest replaces one Si atom. It may prefer another sort of site, which isn't compared here. A guest beside a vacancy wasn't tried, and a large one may lie lower there. Nor was it tried on the sites of the SiC or inside that, where it may lie lower. Relaxations ran to 0.015 eV/Å, looser than the program's default, on 6 k-points with a Gaussian smearing of 0.25 eV. Each energy is a single point on 35 k-points, at a smearing of 0.15 eV, with a search for lower electronic states, extrapolated to no smearing. In those the program solves a few k-points and interpolates to the rest, which isn't its default, and the search's trials take a coarser mesh. The other cells' meshes are about as dense. The other methods are such single points on r²SCAN's lowest structures, scaled to their own volume of MoSi2: PBEsol (390 eV, lengths × 0.9978) and RPBE (390 eV, lengths × 1.0101). Neighbours are an element's atoms up to 1.25 times as far as its nearest. A segregation energy is a form's energy less that of the guest's lowest form in the perfect crystal, so a negative one means that the interface binds it. The perfect crystal's lowest form was also relaxed in r²SCAN in a cell of 432 sites. That changes its lowest energy by -0.06 eV in r²SCAN, -0.06 eV in PBEsol and -0.06 eV in RPBE, and the segregation energies count from there. Whether the guest would dissolve or precipitate isn't tested.", "known_errors": "In our tests on 6 cases at interfaces, twice the area moved the lowest segregation energy by 0.04 eV on average (8% of the mean size, and at most 0.11 eV), and the change in the work of separation by 0.07 eV on average (8% of the mean size, and at most 0.18 eV). Harder searches on other potentials found a form over 0.05 eV lower, in the bulk or at the interface, in none of 20 random cases, and on the faces in 4 of 20. None of those tests had a compound wire or SiO2. In MoSi2 and WSi2 a defect's energy can converge slowly with the cell's size. So a weak binding's sign may differ at a lower coverage. ", "lab_check": "Too few measurements could be compared to pass or fail our segregation energies at interfaces. Against the only one, a loosely measured enthalpy at Al's interface with Al₂O₃, r²SCAN bound the guest too weakly, by 57% of the measured size.", "clean_interface": {"method": "r²SCAN", "surface_cells_of_wire_and_partner": [4, 9], "angle_between_their_shortest_lattice_vectors_deg": 0.1, "wire_strain_percent": 0, "partner_principal_strains_percent": [-2.0, -2.3], "wire_thickness_A": 13.5, "partner_thickness_A": 10.5, "wire_atoms_in_a_full_layer": 12, "wire_atoms_added_at_the_interface": 0, "wires_outer_layers": [{"atoms": 12, "spacing_from_the_partners_first_layer_A": 2.42}], "pairs_across_the_interface": {"Mo-C": {"shortest_A": 3.04}, "Mo-Si": {"shortest_A": 2.52, "within_3.18_A": {"pairs_per_nm2": 9.9, "mean_A": 2.78}}, "Si-C": {"shortest_A": 3.09}, "Si-Si": {"shortest_A": 2.34, "within_2.66_A": {"pairs_per_nm2": 2.8, "mean_A": 2.4}}}, "work_of_separation_J_m2": 3.28, "work_of_parting_one_layer_within_the_wire_J_m2": 4.05, "found_by": "learned potentials' searches over translations and the number of the wire's formula units, with the lowest forms relaxed in r²SCAN. The orientation and termination were chosen, and the interface was kept sharp."}, "in_the_perfect_crystal": [{"form": "in place of Si", "r²SCAN": {"site_without_the_guest": {"neighbours": "9 Si at a mean 2.88 Å and 5 Mo at a mean 2.60 Å", "Voronoi_volume_A3": 13.4}, "guest_to_neighbours_A": {"Mo": [2.65, 2.67, 2.67, 2.67, 2.67], "Si": [2.69, 2.72, 2.72, 2.72, 2.72, 3.22, 3.22, 3.22, 3.22]}, "guest_Voronoi_volume_A3": 14.5, "largest_move_of_the_host_A": 0.11, "guest_Bader_charge_e": -0.04, "guest_Hirshfeld_moment_muB": 0.0}, "PBEsol": {"guest_Hirshfeld_moment_muB": 0.0}, "RPBE": {"guest_Hirshfeld_moment_muB": 0.0}}], "at_the_interface": [{"form": "in place of Si, 1.0 Å from the plane", "such_places_per_nm2": 1.41, "r²SCAN": {"site_without_the_guest": {"neighbours": "5 Si at a mean 2.60 Å and 4 Mo at a mean 2.66 Å", "Voronoi_volume_A3": 14.3}, "guest_to_neighbours_A": {"Si": [2.47, 2.74, 2.75, 2.76, 2.86], "Mo": [2.66, 2.68, 2.72, 2.82], "C": [3.33, 3.37, 3.49]}, "guest_Voronoi_volume_A3": 15.9, "largest_move_of_the_host_A": 0.21, "guest_Bader_charge_e": -0.21, "guest_Hirshfeld_moment_muB": 0.0, "segregation_energy_eV": -1.05}, "PBEsol": {"guest_Hirshfeld_moment_muB": 0.0}, "RPBE": {"guest_Hirshfeld_moment_muB": 0.0}}, {"form": "in place of Si, 1.1 Å from the plane (the roomiest site)", "such_places_per_nm2": 1.41, "r²SCAN": {"site_without_the_guest": {"neighbours": "4 Mo at a mean 2.63 Å, 7 Si at a mean 2.77 Å and 3 C at a mean 3.53 Å", "Voronoi_volume_A3": 14.4}, "guest_to_neighbours_A": {"Mo": [2.64, 2.69, 2.73, 2.77], "Si": [2.71, 2.72, 2.73, 2.75, 2.84, 2.92, 3.28, 3.33, 3.34], "C": [3.19, 3.5, 3.67]}, "guest_Voronoi_volume_A3": 15.6, "largest_move_of_the_host_A": 0.13, "guest_Bader_charge_e": -0.04, "guest_Hirshfeld_moment_muB": 0.0, "segregation_energy_eV": -1.0}}, {"form": "in place of Si, 1.1 Å from the plane", "such_places_per_nm2": 1.41, "r²SCAN": {"site_without_the_guest": {"neighbours": "5 Si at a mean 2.61 Å and 4 Mo at a mean 2.61 Å", "Voronoi_volume_A3": 14.3}, "guest_to_neighbours_A": {"Si": [2.48, 2.71, 2.75, 2.75, 2.92], "Mo": [2.68, 2.68, 2.7, 2.9], "C": [3.36, 3.38, 3.5]}, "guest_Voronoi_volume_A3": 16.3, "largest_move_of_the_host_A": 0.29, "guest_Bader_charge_e": -0.23, "guest_Hirshfeld_moment_muB": 0.0, "segregation_energy_eV": -0.97}}, {"form": "in place of Si, 1.1 Å from the plane", "such_places_per_nm2": 1.41, "r²SCAN": {"site_without_the_guest": {"neighbours": "6 Si at a mean 2.69 Å, 4 Mo at a mean 2.62 Å and 3 C at a mean 3.52 Å", "Voronoi_volume_A3": 14.2}, "guest_to_neighbours_A": {"Mo": [2.64, 2.69, 2.7, 2.79], "Si": [2.71, 2.72, 2.73, 2.77, 2.8, 2.9, 3.27, 3.31, 3.35], "C": [3.17, 3.49, 3.67]}, "guest_Voronoi_volume_A3": 15.5, "largest_move_of_the_host_A": 0.13, "guest_Bader_charge_e": -0.03, "guest_Hirshfeld_moment_muB": 0.0, "segregation_energy_eV": -0.97}}, {"form": "in place of Si, 1.3 Å from the plane", "such_places_per_nm2": 1.41, "r²SCAN": {"site_without_the_guest": {"neighbours": "8 Si at a mean 2.83 Å, 4 Mo at a mean 2.60 Å and 3 C at a mean 3.67 Å", "Voronoi_volume_A3": 14.3}, "guest_to_neighbours_A": {"Mo": [2.66, 2.7, 2.7, 2.77], "Si": [2.68, 2.74, 2.75, 2.77, 2.78, 2.97, 3.28, 3.3], "C": [3.1, 3.69]}, "guest_Voronoi_volume_A3": 15.6, "largest_move_of_the_host_A": 0.2, "guest_Bader_charge_e": -0.09, "guest_Hirshfeld_moment_muB": 0.0, "segregation_energy_eV": -0.85}}, {"form": "in place of Si, 1.3 Å from the plane", "such_places_per_nm2": 1.41, "r²SCAN": {"site_without_the_guest": {"neighbours": "8 Si at a mean 2.81 Å, 4 Mo at a mean 2.59 Å and 2 C at a mean 3.50 Å", "Voronoi_volume_A3": 14.2}, "guest_to_neighbours_A": {"Mo": [2.67, 2.69, 2.69, 2.76], "Si": [2.71, 2.72, 2.73, 2.75, 2.82, 2.91, 3.27, 3.3], "C": [3.06, 3.74]}, "guest_Voronoi_volume_A3": 15.5, "largest_move_of_the_host_A": 0.24, "guest_Bader_charge_e": -0.06, "guest_Hirshfeld_moment_muB": 0.0, "segregation_energy_eV": -0.81}}, {"form": "in place of Si, 3.5 Å from the plane (the tightest site)", "such_places_per_nm2": 1.41, "r²SCAN": {"site_without_the_guest": {"neighbours": "5 Mo at a mean 2.58 Å and 8 Si at a mean 2.82 Å", "Voronoi_volume_A3": 13.1}, "guest_to_neighbours_A": {"Mo": [2.58, 2.63, 2.66, 2.68, 2.68], "Si": [2.68, 2.7, 2.7, 2.73, 2.74, 3.19, 3.2, 3.2, 3.27]}, "guest_Voronoi_volume_A3": 14.3, "largest_move_of_the_host_A": 0.19, "guest_Bader_charge_e": -0.04, "guest_Hirshfeld_moment_muB": 0.0, "segregation_energy_eV": -0.07}}], "lowest_form": {"segregation_energy_eV": {"r²SCAN": -1.05, "PBEsol": -0.97, "RPBE": -0.96}, "agreement": "The methods agree on the sign. In r²SCAN, PBEsol and RPBE the interface binds the guest. They span 0.09 eV, or 9% of the largest."}, "cohesion": {"method": "The cell is parted between its two materials by 13 Å of vacuum, with a dipole correction, and relaxed. The change in the work of separation is the guest's energy on the faces less that in its lowest form at the interface (Rice and Wang's measure), so a positive one strengthens it and a negative one embrittles it. This is ideal brittle parting, with no plasticity, and it matters only as far as the guest gathers there. r²SCAN relaxed 2 of the potential's forms on the faces. The two materials stay joined at the cell's second interface.", "lab_check": "This sort missed its lab check, of the sign of a guest's effect on adhesion. With the guest in the lowest form that counted on either face, r²SCAN (in some cases r²SCAN+rVV10) had the right sign in 12 of 13 cases where it lowers a measured adhesion, and in 6 of 11 where it raises one (3 of 11 before we found values on oxides' faces unsound, and stopped counting them). With the guest kept on the wire's face those were 9 of 13 and 9 of 11. Most of the measurements are loose, and a bare face can be far more reactive than a real one.", "doubts": ["Some of these results are doubtful; see the notes after them."], "with_the_guest_on_the_face_of_the_wire": {"form": "in place of Si, 1.3 Å beyond the outermost plane of the face of MoSi2", "r²SCAN": {"site_without_the_guest": {"neighbours": "4 Si at a mean 2.61 Å and 4 Mo at a mean 2.61 Å"}, "guest_off_that_site_A": 1.34, "guest_to_neighbours_A": {"Si": [2.83, 3.01, 3.01], "Mo": [2.96, 2.96, 3.01]}, "largest_move_of_the_host_A": 0.07, "guest_Bader_charge_e": -0.18, "guest_Hirshfeld_moment_muB": 0.0, "change_in_work_function_eV": 0.32, "segregation_energy_eV": -2.44}, "PBEsol": {"guest_Hirshfeld_moment_muB": 0.0}, "RPBE": {"guest_Hirshfeld_moment_muB": 0.0}, "change_in_work_of_separation_eV_per_guest": {"r²SCAN": -1.38, "PBEsol": -1.23, "RPBE": -1.44}, "at_this_coverage": {"r²SCAN": {"J_m2": -0.31, "percent_of_the_clean_work": -9.5}}, "agreement": "The methods agree on the sign. In r²SCAN, PBEsol and RPBE it lowers the work of this parting, which isn't the easiest. They span 0.21 eV, or 15% of the largest."}, "with_the_guest_on_the_face_of_the_other_material": {"form": "2.1 Å beyond the outermost plane of the face of SiC, with one Si site left empty on the other face", "r²SCAN": {"site_without_the_guest": {"neighbours": "4 Si at a mean 2.61 Å and 4 Mo at a mean 2.61 Å"}, "guest_to_neighbours_A": {"Si": [2.68, 2.69, 2.69], "C": [3.01]}, "largest_move_of_the_host_A": 0.25, "guest_Bader_charge_e": -0.08, "guest_Hirshfeld_moment_muB": 0.03, "change_in_work_function_eV": -0.13, "segregation_energy_eV": -3.49}, "PBEsol": {"guest_Hirshfeld_moment_muB": 0.06}, "RPBE": {"guest_Hirshfeld_moment_muB": 0.05}, "change_in_work_of_separation_eV_per_guest": {"r²SCAN": -2.44, "PBEsol": -2.29, "RPBE": -2.71}, "at_this_coverage": {"r²SCAN": {"J_m2": -0.55, "percent_of_the_clean_work": -16.8}}, "agreement": "The methods agree on the sign. In r²SCAN, PBEsol and RPBE it lowers the work of separation of the interface. They span 0.42 eV, or 15% of the largest."}, "notes_on_the_results": {"doubts": ["In r²SCAN, PBEsol and RPBE, on the faces, the cell without the guest is magnetic, and the guest can change its moments."]}}, "structure": {"about": "The lowest form at the interface, relaxed in r²SCAN, in Å, from the guest outwards. The interface is normal to z.", "cell": [[9.035, 0.0, 0.0], [4.496, 7.837, 0.0], [-0.496, 0.055, 24.047]], "atoms": "Sb 0.00 0.00 0.00; Si -0.02 0.26 2.46; Mo 2.30 1.30 -0.32; Mo -2.32 1.31 -0.28; Mo 0.02 -2.72 -0.15; Si -0.01 2.72 -0.32; Si -2.37 -1.36 -0.24; Si 2.38 -1.38 -0.23; Mo -1.13 -0.68 -2.49; Si 1.17 0.65 -2.53; C 1.52 -0.59 2.90; Si 1.11 -2.01 -2.46; C -1.55 -0.58 2.93; Si -1.15 1.93 -2.51; C -0.03 2.04 2.83; Si 1.44 -2.32 2.20; Si -1.48 -2.30 2.22; Si 2.96 0.33 2.13; Si -2.99 0.35 2.16; Si 1.51 2.86 2.14; Si -1.60 2.82 2.15; Si -3.39 0.64 -2.52; Si -1.10 -3.28 -2.50; Mo 1.12 3.24 -2.56; Mo 3.37 -0.68 -2.56; C -0.02 -3.17 2.95; Si 2.21 3.88 -0.32; Si -2.26 3.88 -0.31; Si 4.51 0.00 -0.34; Si 3.38 1.93 -2.50; C 3.00 2.05 2.88; Si -3.39 -1.98 -2.56; C -3.07 2.05 2.93; Si -0.01 -0.03 -4.77; Si 1.50 -0.59 4.77; Si -1.54 -0.58 4.79; Si -0.03 2.04 4.74; Si 4.51 2.54 -0.14; C -3.01 -3.21 2.77; Mo -4.51 -2.61 -0.46; C -4.53 -0.57 2.74; Mo -2.27 1.28 -4.77; Si -2.25 -1.33 -4.77; Mo 2.25 1.28 -4.79; Si 0.00 2.59 -4.79; Mo 0.00 -2.64 -4.77; Si 2.26 -1.33 -4.78; Si -4.53 -2.35 2.06; C -0.02 -1.43 5.43; C 1.47 1.16 5.36; C -1.53 1.16 5.40; Si -0.01 -3.18 4.81; Si 4.50 2.94 2.29; Si 2.99 2.04 4.76; Si -3.05 2.04 4.79; C 3.01 -1.47 5.34; C -3.04 -1.46 5.38; Si -3.01 -3.19 4.70; Si -4.53 -0.57 4.68; C -0.04 3.79 5.33; Si 2.24 3.89 -4.79; Si 4.50 -0.03 -4.79; Mo 5.62 3.24 -2.52; Si -5.65 -3.29 -2.58; Si 4.52 2.59 -4.78; Mo -4.52 -2.64 -4.79; C 4.49 1.15 5.38; Mo -1.13 -0.68 -7.00; Si 1.14 0.63 -7.04; C 2.97 3.78 5.40; C -6.05 -3.22 2.75; Si -1.15 1.93 -7.04; Si 1.12 -2.00 -7.04; Si -0.03 -1.44 7.31; Si 1.47 1.16 7.25; Si -1.53 1.16 7.30; Mo 1.11 3.24 -7.03; Mo 3.38 -0.69 -7.03; Si -3.38 0.63 -7.04; Si -1.11 -3.29 -7.04; C -0.02 0.30 7.94; Si 3.00 -1.45 7.23; Si -3.03 -1.45 7.29; Si 3.37 1.93 -7.04; Si -3.41 -2.00 -7.05; Si -0.04 3.78 7.23; Si -6.04 -3.20 4.67; C 1.49 -2.31 7.89; C 2.98 0.29 7.84; C -1.53 -2.33 7.95; C 1.46 2.91 7.85; C -3.05 0.30 7.95; C -1.53 2.90 7.88; Si 4.49 1.16 7.26; Si 2.98 3.78 7.27; C 6.00 3.79 5.39; Si 6.74 3.88 -4.79; Si -0.01 -0.03 -9.24; C -4.54 -2.32 7.89; C 4.50 2.92 7.89; Mo 5.63 3.23 -7.03; Si -2.26 -1.34 -9.24; Mo -2.27 1.27 -9.25; Mo 2.26 1.28 -9.26; Si -5.64 -3.29 -7.06; Mo 0.00 -2.65 -9.25; Si -0.01 2.60 -9.33; Si 2.28 -1.34 -9.33; Si -0.03 0.30 9.86; Si 1.50 -2.29 9.76; Si 6.00 3.79 7.26; Si 2.98 0.29 9.72; Si 1.47 2.91 9.72; Si -1.53 -2.31 9.88; Si -1.51 2.92 9.76; Si 2.23 3.85 -9.29; Si 4.48 -0.03 -9.29; Si -3.04 0.29 9.88; C 1.53 -0.56 10.44; C -1.54 -0.58 10.44; C 0.00 2.08 10.44; Mo -4.52 -2.65 -9.28; Si 4.52 2.59 -9.35; C 3.00 2.05 10.27; C 0.03 -3.18 10.51; Si -4.54 -2.32 9.77; C -3.01 2.07 10.51; Si 4.52 2.93 9.78; C -3.07 -3.24 10.45; C -4.61 -0.59 10.44; Mo -1.12 -0.68 -11.37; Si 1.14 0.63 -11.43; Si -1.18 1.89 -11.60; Si 1.08 -2.01 -11.60; Si -3.43 0.58 -11.46; Si -1.17 -3.31 -11.46; Mo 1.13 3.21 -11.55; Mo 3.38 -0.67 -11.55; Si -3.36 -1.98 -11.48; Si 6.74 3.88 -9.36; C -6.05 -3.19 10.33; Si 3.41 1.94 -11.90; Mo 5.64 3.23 -11.52; Si -5.62 -3.29 -11.82"}, "run_times": ["relaxations with the learned potential PET-MAD, which propose the guest's sites, 3 runs (81 to 144 atoms): 55 to 196 s each on 16 vCPUs (AMD EPYC, Intel Xeon).", "r²SCAN relaxation, 16 runs (81 to 144 atoms): 65 to 917 s each on 8 vCPUs (AMD EPYC, Intel Xeon).", "r²SCAN single point, with a search for lower electronic states, in the DFT code, 4 runs (81 atoms): 207 to 302 s each on 8 vCPUs (AMD EPYC).", "PBEsol stresses of the perfect crystal, for its lattice, in the DFT code (3 atoms): 20 s on 16 vCPUs (AMD EPYC).", "PBEsol single point, with a search for lower electronic states, in the DFT code, 4 runs (81 atoms): 78 to 183 s each on 8 vCPUs (AMD EPYC).", "RPBE stresses of the perfect crystal, for its lattice, in the DFT code (3 atoms): 19 s on 16 vCPUs (AMD EPYC).", "RPBE single point, with a search for lower electronic states, in the DFT code, 4 runs (81 atoms): 99 to 178 s each on 8 vCPUs (AMD EPYC).", "r²SCAN single point, with a search for lower electronic states, in the DFT code, 8 runs (144 atoms): 356 to 1,040 s each on 16 vCPUs (AMD EPYC, Intel Xeon).", "PBEsol single point, with a search for lower electronic states, in the DFT code, 2 runs (144 atoms): 190 to 197 s each on 16 vCPUs (AMD EPYC).", "RPBE single point, with a search for lower electronic states, in the DFT code, 2 runs (144 atoms): 171 to 188 s each on 16 vCPUs (AMD EPYC, Intel Xeon).", "r²SCAN single point, with a search for lower electronic states, in the DFT code (144 atoms): 88 s on one H200.", "r²SCAN single point, with a search for lower electronic states, in the DFT code, 4 runs (144 to 432 atoms): 45 to 100 s each on one H100.", "PBEsol single point, with a search for lower electronic states, in the DFT code, 4 runs (144 to 432 atoms): 20 to 46 s each on one H100.", "PBEsol single point, with a search for lower electronic states, in the DFT code (144 atoms): 44 s on one H200.", "RPBE single point, with a search for lower electronic states, in the DFT code, 4 runs (144 to 432 atoms): 22 to 71 s each on one H100.", "RPBE single point, with a search for lower electronic states, in the DFT code (144 atoms): 50 s on one H200.", "rev-vdW-DF2 stresses of the perfect crystal, for its lattice, in the DFT code (3 atoms): 36 s on 16 vCPUs (Intel Xeon).", "rev-vdW-DF2 single point, with a search for lower electronic states, in the DFT code, 2 runs (81 atoms): 112 to 117 s each on 8 vCPUs (AMD EPYC).", "r²SCAN relaxation (432 atoms): 17 s on one H100.", "rev-vdW-DF2 single point, with a search for lower electronic states, in the DFT code, 2 runs (432 atoms): 22 to 34 s each on one H100."]}